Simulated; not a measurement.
{"formula": "W", "space_group": "Im-3m", "property": "relaxed structure and ground state", "method": {"name": "revPBE+D3", "program": "dft", "in_general": "The crystal is relaxed with density functional theory in a plane-wave PAW code, using revPBE+D3, with spin. That is revPBE, a GGA functional, with the D3(BJ) correction for dispersion forces. DFT starts from a learned potential's guess (PET-MAD or PET-OMat) where that lies near the starting structure, and from the starting structure too where the guess goes far. A few collinear magnetic orders are tried wherever a moment survives, and the relaxation keeps the starting symmetry unless such an order lowers it. All this is at 0 K, for perfectly ordered crystals, without zero-point energy, spin–orbit coupling or a Hubbard U."}, "structure": {"cell": {"a": 3.149}, "sites": [["W", "2a", 0, 0, 0]], "relaxed_in": "revPBE+D3", "starting_structure": "a measured one from the Crystallography Open Database", "before_relaxation": {"space_group": "Im-3m", "cell": {"a": 3.165}, "sites": [["W", "2a", 0, 0, 0]]}}, "values": {"volume_Å3_per_atom": 15.62, "density_g_per_cm3": 19.55, "formation_energy_eV_per_atom": 0.0, "band_gap_eV": 0.0, "magnetic_order": "none"}, "measured": ["Measured at 298 K: a = 3.165 Å (Dubrovinsky and Saxena, Physics and Chemistry of Minerals, 1997; COD 9006486). The relaxed volume is 1.5% smaller."], "notes_on_the_results": {"notes": ["Relaxed W: space group Im-3m, 1 atom in the primitive cell, 15.62 Å³ per atom, 19.55 g/cm³", "Neighbours: W has 14 W (8 at 2.73 and 6 at 3.15 Å).", "Formation energy: 0.000 eV per atom, from bcc W (space group Im-3m).", "Magnetism: no moments. No lower state came from starting with parallel spins.", "Band gap (revPBE+D3): none, so it is a metal. The density of states at the Fermi level, averaged over about 0.1 eV, is 0.43 per eV per atom."]}, "run_times": {"this_calculation": ["revPBE+D3 single point, 3 runs (1 atom): from 1 s (15×15×15 k-mesh, spin-polarised, light settings) to 2 s (9×9×9 k-mesh, spin-polarised) on 4 vCPUs, summing to 4 s.", "revPBE+D3 relaxation, 2 runs (1 atom): 3 s (18×18×18 k-mesh, 5 steps) and 6 s (24×24×24 k-mesh, 4 steps) on 4 vCPUs.", "revPBE+D3 single point with band energies (1 atom, 14×14×14 k-mesh, bands at 413 k-points): 1 s on 4 vCPUs (AMD EPYC).", "s-dftd3, D3 dispersion energies at several volumes (1 atom): 1 s on 4 vCPUs (AMD EPYC).", "Together these used 60 vCPU-seconds."]}}